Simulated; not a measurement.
{"material": "amorphous W₆₄Mo₃₆", "nominal_atomic_percent": {"Mo": 36.0, "W": 64.0}, "how_its_cells_were_made": "The learned potential PET-MAD-S 1.6 cooled 6 melts of about 100 atoms (starting temperature 2800 to 3300 K) at 73 to 240 K/ps, with its pressure corrected to DFT's, to 45% of their starting temperature, and then to 300 K in a few ps. VASP, in r²SCAN at one k-point, without spin, then relaxed each glass's atoms and volume at 0 K. So fast a quench leaves more disorder than a real glass has, and the composition may really crystallise or unmix.", "cell": "Number 5 of 5. One cell's values scatter about the glass's.", "atoms_in_the_cell": {"Mo": 36, "W": 64}, "structure": {"method": "A learned potential's quench, relaxed in r²SCAN by VASP.", "cubic_cell_side_angstrom": 11.789, "positions_angstrom": {"Mo": [[10.09, 7.75, 4.39], [4.33, 0.22, 10.12], [1.48, 3.38, 11.02], [0.24, 1.91, 1.37], [0.7, 2.45, 8.74], [7.45, 5.77, 4.55], [1.53, 8.23, 4.64], [3.47, 10.52, 0.5], [9.58, 1.83, 3.68], [1.64, 11.52, 1.98], [6.3, 2.56, 0.88], [5.9, 2.24, 10.0], [8.04, 3.72, 8.63], [7.69, 0.66, 2.26], [5.89, 5.26, 8.9], [7.41, 4.24, 11.15], [9.1, 3.51, 5.75], [7.06, 1.03, 5.02], [6.95, 11.26, 9.5], [4.36, 7.63, 8.61], [10.04, 10.28, 10.96], [5.89, 0.0, 0.28], [10.18, 3.66, 10.51], [4.08, 4.16, 7.08], [1.45, 7.54, 9.23], [3.09, 5.41, 9.54], [0.19, 9.99, 9.11], [11.67, 3.61, 3.39], [7.86, 10.3, 0.94], [2.32, 1.89, 6.34], [4.41, 4.42, 11.49], [4.36, 3.56, 2.42], [11.67, 7.26, 6.96], [0.63, 9.46, 0.39], [1.62, 6.25, 0.19], [8.12, 8.48, 10.93]], "W": [[2.43, 8.32, 1.94], [11.35, 9.89, 5.87], [4.93, 0.82, 2.69], [2.12, 9.21, 7.27], [11.3, 4.71, 0.81], [4.84, 10.32, 8.07], [2.55, 0.09, 8.11], [7.05, 3.12, 3.55], [10.29, 11.71, 1.57], [0.08, 5.49, 9.76], [0.11, 0.2, 7.3], [10.11, 8.07, 8.91], [1.9, 10.95, 5.28], [6.8, 5.09, 1.82], [11.74, 0.53, 4.25], [5.37, 8.99, 1.43], [0.04, 9.76, 3.13], [2.74, 9.81, 9.88], [6.56, 3.75, 6.39], [9.04, 10.43, 3.9], [5.08, 1.39, 7.56], [8.33, 1.29, 10.98], [6.31, 10.35, 3.66], [6.94, 8.28, 8.24], [2.02, 4.05, 1.68], [9.44, 5.0, 3.16], [10.56, 4.7, 7.69], [4.72, 7.63, 3.79], [6.2, 6.69, 11.14], [10.94, 7.44, 11.3], [1.61, 0.46, 10.76], [2.8, 6.6, 6.21], [11.62, 2.69, 5.92], [7.02, 10.74, 6.56], [8.69, 6.08, 9.73], [3.31, 2.68, 9.26], [5.48, 9.38, 10.58], [9.47, 11.04, 8.52], [8.33, 6.18, 7.01], [7.47, 7.78, 2.48], [2.23, 6.04, 3.35], [4.4, 6.26, 1.59], [2.28, 3.99, 4.84], [3.35, 1.79, 0.52], [7.64, 1.39, 7.72], [11.64, 6.95, 2.37], [10.87, 0.96, 10.77], [11.69, 5.58, 5.09], [9.14, 8.96, 6.69], [4.44, 11.72, 5.48], [3.56, 10.19, 3.4], [2.34, 1.68, 3.43], [1.53, 4.61, 7.46], [9.0, 6.05, 0.67], [3.53, 7.76, 11.3], [9.55, 0.39, 6.0], [5.6, 6.52, 6.47], [4.67, 2.47, 4.93], [10.04, 1.99, 8.29], [7.17, 8.38, 5.16], [9.21, 2.91, 1.26], [4.54, 9.05, 5.92], [4.84, 5.08, 4.4], [9.8, 8.72, 1.6]]}}, "density": {"method": "The volume that VASP's r²SCAN gave after the learned potential's quench.", "known_error": "Against 31 measured amorphous metals it was 3% high on average, and its root-mean-square error in a change was 9%.", "g_per_cm3": 15.4}, "resistivity": {"method": "Calculated by the Kubo–Greenwood formula, in r²SCAN without spin, by our plane-wave PAW DFT code, at 500 eV on a shifted 3×3×3 mesh. The formula's delta function is broadened to a half-width of 0.1 eV at 1/e of its height. The conductivity is averaged over the axes. The structure is VASP's relaxed one, with no thermal motion, so the temperature enters only by the Fermi function. Spin–orbit coupling, localisation beyond the cell, and a real sample's impurities, voids and surfaces are left out.", "known_error": "It narrowly missed our bar on 93 measured amorphous metals with under 40% of Mn, Fe and Co. It was about 10% low on average, and the root-mean-square error of the logarithm was 26% (32% among films), against 53% for one constant. By a split made afterwards, the 71 that are based on transition metals give 21% against 28%, with 83% of clearly different pairs in the right order, where our bar is 85%. All ten that measure over 300 µΩ cm came out at 0.4 to 0.7 of that. Only one of the 93 held nitrogen, and none was a boride or phosphide of an early transition metal.", "at_300_k_microohm_cm": 131.0, "at_other_broadenings_microohm_cm": {"0.05 eV": 136.0, "0.2 eV": 120.0, "0.4 eV": 114.0}, "notes_on_the_results": {"cautions": ["Among the checked alloys that were calculated at 100 to 200 µΩ cm, one constant did as well as this method (22%), so a small difference from another such alloy may not be real."]}}, "density_of_states": {"method": "Our sums over the same levels, in r²SCAN without spin, by our plane-wave PAW DFT code, each broadened by exp(−x²/s²) with s = 0.15 eV, and counting both spins.", "known_error": "It wasn't checked against measurements. A measured Sommerfeld coefficient is larger than the bare one, by the electrons' coupling to vibrations and spins.", "at_the_fermi_level_per_ev_and_atom": 0.73}, "run_times": ["r²SCAN ground state and Kubo–Greenwood sums in our DFT code (100 atoms): 312 s on 16 vCPUs (AMD EPYC)."]}